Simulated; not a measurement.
{"property": "core-level binding energies and their shifts (XPS)", "surface": "amorphous Al₂O₃ with 7.2 F per nm²", "species": "WF6 (tungsten hexafluoride), adsorbed whole. Its W is bonded to 1 O of the surface; 2 of its F are each bonded to 1 Al of the surface. Within the slab 1 Al–O and 1 Al–F bonds opened and 2 Al–F bonds formed.", "structure_from": "r²SCAN+rVV10 in our DFT code relaxed it, after a search with a learned potential. It's the lowest structure found in which the adsorbate stays whole, and its reactions, which may lead lower, weren't searched for. In that functional it lies at -2.09 eV from the clean slab and the free adsorbate.", "series": ["Core levels after adsorption of compounds of W on amorphous Al₂O₃ with 7.2 F per nm², changing the ligands", "Core levels after adsorption of the compounds MF6 on amorphous Al₂O₃ with 7.2 F per nm², changing the central atom M", "Core levels after adsorption of WF6 on amorphous Al₂O₃, changing how the surface is ended"], "slab": "The slab was cut from a glass that the learned potential PET-MAD-S 1.6 quenched from the melt, and that r²SCAN+rVV10 relaxed to zero stress. Its lower part is held, and carries three split water molecules. That potential placed the water, and annealed the slab, and r²SCAN+rVV10 then chose among several forms. The top's F atoms took the places of the hydroxyls from four split water molecules. Here its cell has 36 Al, 53 O, 14 F, 6 H and W in all, on 1.11 nm², which makes 0.90 of the added species per nm². This is one patch of 1.1 nm² of one glass, whose sites differ from each other and from other patches'. The clean face is metastable, as a rearranged form of a slab of 103 atoms lies about 1.2 eV lower in r²SCAN+rVV10.", "definition": "A binding energy is the energy that takes one electron out of that atom's core shell, with the other electrons relaxed and the nuclei held, as in the main line of an X-ray photoelectron spectrum (XPS). It counts from the clean face's vacuum level, with the substrate's own lines held where they are on the clean face, as spectra are aligned in practice. A measured spectrum counts from the sample's Fermi level, and so lies several eV lower, so it's the distances between the lines here, the substrate's included, that compare with one. A shift is this line less the other, so that a positive one is a higher binding energy. Its initial-state part is the change in the depth of the shell's Kohn–Sham level without a hole, and its final-state part is the rest, which is negative where the hole is better screened. Satellites, multiplets and vibrations are left out.", "method": "Plane-wave PAW DFT in VASP 6.6.1, in r²SCAN, HSE06 and PBEsol, all on that one structure, with a cutoff of 450 eV, real-space projectors, Gaussian smearing of 0.05 eV, the Γ point, and the Coulomb kernel cut off across the vacuum. The PAW files are Al_GW, O, F, H and W_sv_GW. Each energy is the difference of two self-consistent total energies, with and without the hole (ΔSCF). The hole is spherical and has no spin, and the rest of the core is frozen. The runs have no spin. The electron leaves the slab. Our own classical correction turns the thin slab, with a hole in every cell, into a thick solid with one hole. It treats the hole as a charge in a layered dielectric (after Komsa and Pasquarello, Phys. Rev. Lett. 110, 095505, 2013), whose permittivity is the slab's own answer to a field in r²SCAN. With a hole the bands' fillings are held, with few or no empty bands, so VASP's warnings of too few bands and of their order are expected. The energy is minimised until a step gains under 3 meV, or for at most 16 steps (twice, if those still gain over 30), in PBEsol from the ground state's orbitals, and then in each other functional from the last one's. That aims at the state which grows out of the ground state, though where the hole pulls an empty level down, electrons can drift into it. Charges are Bader's, from critic2, and count the hole's own. They're only a rough guide to a shift, since a hole makes its atom's basin swell, and the border between two atoms of one element moves easily. So a species' gain of Bader electrons overstates what the hole draws from the slab, most of all where its atom is bonded to the surface. A bond here is a distance within about 0.4 Å of the sum of two covalent radii.", "scale": "The calculation gives only differences, so each functional is made to match one measured line of each element, which no shift depends on: W 4f7/2 at 31.4 eV from the Fermi level in tungsten (as given by the X-Ray Data Booklet), with HSE06 made to match r²SCAN on a smaller cell of it; F 1s at 694.31 eV in HF gas (as given by Beach, 1985); Al 2p3/2 at 72.7 eV from the Fermi level in aluminium (as given by Preobrajenski et al., 2021), with HSE06 made to match r²SCAN on AlCl3 gas instead; O 1s at 539.9 eV in H2O gas (as given by Ozaki et al., 2016). ", "known_errors": "Our lab check was on OH, water and small molecules on oxides, half of them on TiO₂. r²SCAN missed 14 measured shifts between two lines of one element in one sample by 0.30 eV on average, or 11% of their mean size (HSE06 by 0.31 eV and PBEsol by 0.29 eV), and by 1.1 at most, and had the right sign in 14 of the 14 of 0.2 eV or more. It missed 4 distances between lines of unlike elements by 0.34 eV on average, or 0.16% (HSE06 by 0.26 eV and PBEsol by 0.53 eV), and by 0.5 at most. That met our own marks. It had no case like this one, with such a species on this sort of substrate, so these values' errors may be larger. A transition metal's own line in a compound is less sure: r²SCAN missed 6 measured shifts of Ti, Cr, Fe and Co between gases by 0.45 eV on average, or 18% (HSE06 by 0.30 eV). The scale of W and Al is set in a metallic crystal, and carries over to other materials less well. On such scales r²SCAN's binding energies of gases were off from measurements by -0.1 to +0.1 eV for Sn, -1.2 to -0.3 eV for Ti, -1.1 to -0.3 eV for Cr, +0.3 to +0.4 eV for Fe and +0.2 to +0.9 eV for Co (at most 0.3%), and no other element was tested. A distance between such a line and another element's has that error too, and shifts between like compounds should be surer. On the molecules by which we chose the PAW files, r²SCAN's shifts differed on average from those of all-electron PySCF, whose whole core relaxes, by 0.07 eV for W (1%; 4 molecules; 0.03 eV in the final-state part alone), 0.03 eV for F (3%; 8 molecules; 0.01 eV in the final-state part alone), 0.15 eV for Al (6%; 6 molecules; 0.09 eV in the final-state part alone) and 0.03 eV for O (2%; 8 molecules; 0.05 eV in the final-state part alone). In tests on a few insulators and semiconductors, a line moved by 0.03 eV on average and 0.16 at most with the holes twice as far apart, at the same coverage (21 holes, in PBEsol); by 0.03 eV on average and 0.10 at most with a thicker slab (9 holes, in PBEsol); by 0.01 eV on average and 0.08 at most with a finer k-mesh (15 holes, in PBEsol); by 0.03 eV on average and 0.13 at most with a cutoff of 600 eV and exact projectors (9 holes, in r²SCAN). Between our thin slabs of one compound, the distance of the substrate's own lines from each other varies by up to about 0.4 eV (0.7 in SrTiO₃). No shift of a surface species from a free molecule was checked against measurements, and such a one also has the error of the face's vacuum level. The lines are for this coverage, and include the field of the species in the other cells. In three PBEsol tests outside metals, a quarter of the coverage moved a line by 0.14 to 0.37 eV, or 14 to 27% of the species' change to the vacuum level. A line also depends on its structure: bonds 0.02 Å shorter moved one molecule's Hf 4f by 0.22 eV.", "not_calculated": "The lines of 3 further sorts of atom in or beside the species.", "substrate": {"about": "Its own lines are of a hole on one atom near the clean slab's middle, which is only 5 Å under its outermost atoms, moved by their initial-state shifts to the mean of that element's atoms there.", "binding_energy_eV": {"Al 2p3/2": {"r²SCAN": 81.18, "HSE06": 81.2, "PBEsol": 80.92}, "O 1s": {"r²SCAN": 537.72, "HSE06": 537.72, "PBEsol": 537.74}}, "standard_deviation_of_those_atoms'_levels_in_r²SCAN_eV": {"Al": 0.41, "O": 0.36}, "electronic_permittivity_in_the_slab's_middle_in_r²SCAN": 2.8, "change_of_the_vacuum_level_from_the_clean_face's_in_r²SCAN_eV": 0.2}, "lines": [{"line": "W 4f7/2", "atom": "W1", "which_is": "W in WF6, bonded to 6 F, and to O of the surface", "atoms_like_it_with_itself": 1, "bond_lengths_ang": {"F": [1.82, 1.84, 1.85, 1.85, 2.11, 2.12], "surface O": [1.89]}, "height_over_the_clean_face's_outermost_heavy_atom_ang": 0.4, "doubt": "Its energy was slow to settle, probably as electrons drifted into a level that the hole pulls down. So every functional's value may include some or all of that transfer, and a measured line may be split, or lie higher. The functionals differ by over 1 eV, which is far more than usual.", "binding_energy_eV": {"r²SCAN": 44.33, "HSE06": 44.93, "PBEsol": 43.69}, "shifts": [{"from": "free WF6's W bonded to 6 F", "eV": {"r²SCAN": -1.54, "HSE06": -1.51, "PBEsol": -1.49}, "initial-state_part_in_r²SCAN_eV": 0.1, "final-state_part_in_r²SCAN_eV": -1.64}], "in_r²SCAN": {"bader_charge_without_and_with_the_hole_e": [3.35, 3.18], "species'_gain_of_bader_electrons_with_the_hole": 0.48, "correction_for_the_hole's_images_already_included_eV": 2.89}}, {"line": "F 1s", "atom": "F2", "which_is": "F in WF6, bonded to W, and to Al of the surface", "atoms_like_it_with_itself": 2, "bond_lengths_ang": {"W": [2.11], "surface Al": [1.81]}, "height_over_the_clean_face's_outermost_heavy_atom_ang": 0.0, "binding_energy_eV": {"r²SCAN": 692.57, "HSE06": 692.6, "PBEsol": 692.48}, "shifts": [{"from": "free WF6's F bonded to W", "eV": {"r²SCAN": -0.82, "HSE06": -0.86, "PBEsol": -0.86}, "initial-state_part_in_r²SCAN_eV": -0.28, "final-state_part_in_r²SCAN_eV": -0.54}], "in_r²SCAN": {"bader_charge_without_and_with_the_hole_e": [-0.75, -0.02], "species'_gain_of_bader_electrons_with_the_hole": 0.15, "correction_for_the_hole's_images_already_included_eV": 2.94}}, {"line": "F 1s", "atom": "F3", "which_is": "F in WF6, bonded to W", "atoms_like_it_with_itself": 4, "bond_lengths_ang": {"W": [1.85]}, "height_over_the_clean_face's_outermost_heavy_atom_ang": 0.0, "binding_energy_eV": {"r²SCAN": 692.0, "HSE06": 692.04, "PBEsol": 691.91}, "shifts": [{"from": "free WF6's F bonded to W", "eV": {"r²SCAN": -1.4, "HSE06": -1.41, "PBEsol": -1.43}, "initial-state_part_in_r²SCAN_eV": -0.3, "final-state_part_in_r²SCAN_eV": -1.1}], "in_r²SCAN": {"bader_charge_without_and_with_the_hole_e": [-0.58, 0.05], "species'_gain_of_bader_electrons_with_the_hole": 0.19, "range_of_the_like_atoms'_initial-state_shifts_from_this_one_eV": [-0.25, 0.49], "correction_for_the_hole's_images_already_included_eV": 2.97}}, {"line": "Al 2p3/2", "atom": "Al4", "which_is": "surface Al bonded to 3 F and O, and to F of the species", "atoms_like_it_with_itself": 1, "bond_lengths_ang": {"F": [1.64, 1.79, 1.98], "O": [1.81], "species F": [1.75]}, "height_over_the_clean_face's_outermost_heavy_atom_ang": -0.6, "binding_energy_eV": {"r²SCAN": 81.66, "HSE06": 81.69, "PBEsol": 81.35}, "shifts": [{"from": "the substrate's own line", "eV": {"r²SCAN": 0.48, "HSE06": 0.49, "PBEsol": 0.43}, "initial-state_part_in_r²SCAN_eV": -0.24, "final-state_part_in_r²SCAN_eV": 0.72}], "in_r²SCAN": {"bader_charge_without_and_with_the_hole_e": [2.53, 3.06], "correction_for_the_hole's_images_already_included_eV": 2.87}}, {"line": "O 1s", "atom": "O5", "which_is": "surface O bonded to 2 Al, and to W of the species", "atoms_like_it_with_itself": 1, "bond_lengths_ang": {"Al": [1.93, 1.98], "species W": [1.89]}, "height_over_the_clean_face's_outermost_heavy_atom_ang": -1.5, "binding_energy_eV": {"r²SCAN": 538.26, "HSE06": 538.33, "PBEsol": 538.25}, "shifts": [{"from": "the substrate's own line", "eV": {"r²SCAN": 0.54, "HSE06": 0.61, "PBEsol": 0.51}, "initial-state_part_in_r²SCAN_eV": 0.9, "final-state_part_in_r²SCAN_eV": -0.36}], "in_r²SCAN": {"bader_charge_without_and_with_the_hole_e": [-1.31, -0.81], "correction_for_the_hole's_images_already_included_eV": 2.87}}, {"line": "F 1s", "atom": "F6", "which_is": "surface F bonded to Al", "atoms_like_it_with_itself": 1, "bond_lengths_ang": {"Al": [1.64]}, "height_over_the_clean_face's_outermost_heavy_atom_ang": 0.4, "binding_energy_eV": {"r²SCAN": 691.17, "HSE06": 691.12, "PBEsol": 691.14}, "in_r²SCAN": {"bader_charge_without_and_with_the_hole_e": [-0.83, 0.03], "correction_for_the_hole's_images_already_included_eV": 3.0}}, {"line": "Al 2p3/2", "atom": "Al7", "which_is": "surface Al bonded to 4 O and F, and to F of the species", "atoms_like_it_with_itself": 1, "bond_lengths_ang": {"O": [1.83, 1.84, 1.93, 2.04], "F": [1.85], "species F": [1.81]}, "height_over_the_clean_face's_outermost_heavy_atom_ang": -1.8, "binding_energy_eV": {"r²SCAN": 81.89, "HSE06": 81.89, "PBEsol": 81.53}, "shifts": [{"from": "the substrate's own line", "eV": {"r²SCAN": 0.71, "HSE06": 0.7, "PBEsol": 0.61}, "initial-state_part_in_r²SCAN_eV": 0.55, "final-state_part_in_r²SCAN_eV": 0.16}], "in_r²SCAN": {"bader_charge_without_and_with_the_hole_e": [2.53, 3.01], "correction_for_the_hole's_images_already_included_eV": 2.75}}], "agreement_of_the_functionals": {"shifts_whose_sign_they_agree_on": 6, "shifts_whose_sign_they_disagree_on": 0, "their_mean_span": "0.06 eV, or 7% of the shifts' mean size"}, "clean_face's_top_atoms'_binding_energies_in_r²SCAN_eV": ["F bonded to 2 Al, 0.0 Å deep: 692.31", "F bonded to 2 Al, 1.3 Å deep: 693.33", "Al bonded to 2 F and 2 O, 1.0 Å deep: 81.18", "Al bonded to 2 F and 2 O, 2.4 Å deep: 81.94", "O bonded to 3 Al, 2.1 Å deep: 537.58", "O bonded to 3 Al, 2.3 Å deep: 538.76", "F bonded to Al, 0.5 Å deep: 690.53", "F bonded to Al, 1.5 Å deep: 691.86", "Al bonded to 2 F and 3 O, 1.5 Å deep: 81.08", "Al bonded to F and 4 O, 2.0 Å deep: 82.10", "Al bonded to 4 O and 2 F, 2.7 Å deep: 81.97", "Al bonded to 4 O, 2.9 Å deep: 80.53", "Al bonded to 4 O, 2.7 Å deep: 81.53"], "structure": {"about": "In Å, with z along the outward normal. The atoms with lines are numbered, and the rest of the species and the slab's nearest atoms follow.", "cell_ang": [[10.363, 0.0, 0.0], [-0.074, 10.699, 0.0], [0.0, 0.0, 24.0]], "atoms": ["W1 0.00 0.00 0.00", "F2 -1.65 1.26 -0.38", "F3 1.79 0.21 -0.40", "Al4 1.14 -3.57 -0.97", "O5 -0.26 0.04 -1.87", "F6 1.82 -4.66 0.05", "Al7 -1.47 1.52 -2.16", "F 0.59 -0.77 1.57", "F -1.48 -1.05 0.32", "F 0.67 -1.95 -0.52", "F 0.21 1.55 0.93", "F 2.59 -3.05 -1.90", "O 0.38 -3.68 -2.62", "O -2.87 0.40 -2.53", "O -2.64 2.83 -2.69", "F -0.06 2.62 -1.67", "Al 0.51 -0.02 -3.70", "F -0.70 -4.14 -0.49", "O -0.46 1.61 -3.93", "O 1.84 1.15 -3.02", "Al -3.96 1.68 -3.11", "Al -1.27 -3.91 -2.10", "O -0.99 -1.05 -4.26", "F 1.60 -1.35 -3.42", "Al 1.87 -3.12 -3.65", "Al 0.91 2.69 -3.17", "Al -2.50 -1.10 -3.31", "Al -2.03 4.20 -3.60", "O -2.32 -2.57 -2.40", "O -0.26 4.25 -3.60", "Al 3.56 0.96 -3.21", "O 2.39 -4.84 -3.94", "F 2.36 3.61 -2.36", "O -3.85 1.44 -4.85"]}, "run_times": ["the ground state of a slab in VASP, in PBEsol and then r²SCAN and then HSE06, with its answer to a field (110 atoms): 1,030 s on 16 vCPUs (AMD EPYC).", "a core hole of a slab in VASP, in PBEsol and then r²SCAN and then HSE06, 7 runs (110 atoms): 459 to 733 s each on 16 vCPUs (AMD EPYC, Intel Xeon)."]}